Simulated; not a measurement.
{"formula": "MnRhSi", "space_group": "Pnma", "property": "magnetic ground state among collinear orders", "method": {"name": "r²SCAN", "program": "dft", "known_error": "On metals of V to Ni other than oxides and halides in our tests, it told rightly whether a magnet has a net moment or is an antiferromagnet in 82 of 96, made strong magnets' net moments 14% too large on average, and gave moments to 13 of 22 that have no magnetic order."}, "notes": ["The moments are spins alone, and a site's is that within a sphere whose radius is about 0.4 of its atom's shortest bond.", "Moments that are too large can reverse the polarisation's sign, as they do in iron.", "In our tests r²SCAN made most magnetic metals' net moments too large, a few by over half. A weak moment can be several times too large, and even a large one may not be real.", "r²SCAN's large moments on Mn made several metals' volumes over 5% too large in our tests."], "caution": "Some of these results are doubtful; see the notes after them.", "values": {"magnetic_order": "ferromagnetic", "kind_of_order_is_decided_in_this_method": true, "net_moment_μB_per_formula_unit": 3.83, "magnetisation_T": 1.07, "site_moments_μB": {"Mn": 3.76, "Rh": 0.21, "Si": -0.09}, "spin_polarisation_at_fermi_level_percent": -7, "list_of_orders": [{"order": "parallel spins", "energy_meV_per_magnetic_atom": 0}, {"order": "spins opposed in half of the Mn–Mn pairs at 3.20 Å, all at 3.24 Å and 3/4 at 7.18 Å", "energy_meV_per_magnetic_atom": 18.1}, {"order": "spins opposed in half of the Mn–Mn pairs at 3.20 Å, none at 3.24 Å and 3/4 at 7.18 Å", "energy_meV_per_magnetic_atom": 47}, {"order": "spins opposed in all of the Mn–Mn pairs at 3.20 Å, none at 3.24 Å and none at 7.18 Å", "energy_meV_per_magnetic_atom": 77}]}, "structure": {"cell": {"a": 6.094, "b": 3.817, "c": 7.175}, "sites": [["Mn", "4c", 0.027, 0.25, 0.1808], ["Rh", "4c", 0.1611, 0.25, 0.564], ["Si", "4c", 0.2736, 0.25, 0.8771]], "relaxed_in": "r²SCAN", "starting_structure": "a calculated one from the Materials Project"}, "ground_state": {"method": "r²SCAN", "program": "dft", "energy_above_hull_meV_per_atom": 0}, "notes_on_the_results": {"notes": ["By their coarse meshes of k-points, the list's energies can be several meV off.", "The polarisation is averaged over about 0.1 eV, and is negative since it favours the minority spin.", "This is the lowest state found from 13 collinear starts. The list's distances and energies, per Mn, are from rougher runs with fewer k-points, on the structure relaxed from parallel spins. With the two compared states relaxed and with the full k-points, the best other state lies 4.2 meV per Mn higher. The list leaves out further states, from +100 up."]}}